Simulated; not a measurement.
{"step": "PF* → F* + P*", "face": "tetragonal MoSi₂(112)", "about": "Part of a network of reactions for the thermal atomic layer deposition of MoSi2 on itself. The slab was cut from the crystal at rev-vdW-DF2's lattice (a = 3.215, c = 7.867 Å), and is 8.3 Å thick, with its lowest 57% of atoms held and Si outermost. In rev-vdW-DF2 it had the lowest surface energy of 19 endings of 9 low-index faces that aren't polar, each in its smallest cell, at chemical potentials midway between those of the film's equilibria with its two neighbouring solids. In rev-vdW-DF2's tests of this slab with Cl, CO and an adatom, a finer k-mesh than the energies' moved an energy of adsorption by up to 0.02 eV (1.8%), a wider cell (where the site was the same) by 0.03 eV (2.3%), and more held layers by 0.09 eV (7.4%), where the percentages are of those energies' mean size. Its outer atoms shift off their symmetric places, in patterns that lie within 0.02 eV a cell of one another. The film is taken to be this form of the crystal, though it may grow in another, or be amorphous.", "method": "Plane-wave PAW DFT in our DFT code. rev-vdW-DF2 made the structures and vibrations, from starts that learned potentials proposed, and r²SCAN+rVV10, optB88-vdW and RPBE are single points on those structures. optB88-vdW is close kin to rev-vdW-DF2, so their agreement shows little, and RPBE has no dispersion, so it binds large fragments too weakly. A star marks what is adsorbed. Each fragment is alone in its cell on a clean face, where a film that grows is crowded and rough. Energies are electronic, with no zero-point energy unless they say so. The slab is Mo24Si60, with its lowest 48 atoms held, in a cell of 1.24 nm² by 25 Å, with a dipole correction. Its k-mesh is 2×2 shifted for structures and 3×3 for energies, which are extrapolated from a Gaussian smearing of 0.2 eV. Each energy had a search for lower electronic states. rev-vdW-DF2's also tested for a magnet, and the other methods have spin only where it found one. Wavenumbers are with the slab held still, so by the reduced mass the stretch of a bond to one of its atoms is too low, by up to about half where that atom is much the lighter. Reactants and products are each at their lowest found, and apart, from runs that aren't among those timed here. Atoms count as bonded within 1.22 times the sum of their covalent radii plus 0.1 Å, and hollows of different stacking aren't told apart.", "search": "The learned potential PET-MAD began 18 scans and 40 guesses with the bonds half made, and refined the lowest, which it also tried at 24 other places. Another learned potential climbed from 32 copies of the lowest tops. DFT tried 3 of the lowest paths, and a lower one may exist. Moves between sites and conformers are taken to be faster than the step. One calculator jumped between all these structures, which is the likely cause of any warning on its trajectory's energy.", "known_errors": ["Against 15 barriers of small molecules on Ru, Rh, Ir and NiAl, derived from measurements (three are those of functionals that match molecular beams, one of them RPBE), the mean absolute error was 0.41 eV (46% of the mean size) in rev-vdW-DF2, 0.50 (55%) in r²SCAN+rVV10, 0.35 (39%) in optB88-vdW and 0.16 (18%) in RPBE. On average rev-vdW-DF2 put the 7 from the gas 0.56 eV (77%) too low, the 5 splittings on the surface 0.29 eV (31%) too low and the 3 recombinations 0.28 eV (22%) too high. In rev-vdW-DF2, 29 differences between them of over 0.2 eV (0.87 on average) were 58% off, and 86% had the right sign. So rev-vdW-DF2 missed our pass mark (0.2 eV and 25%, with differences under 50% off and 85% right in sign). RPBE met it. Trends between faces are barely tested. No measured case had a halogen, a precursor or a large ligand, or was on Mo or a silicide.", "A random 162 steps were searched again on PET-MAD alone, about three times as hard and from another seed. In rev-vdW-DF2 its top was over 0.1 eV lower (about 14% of a typical barrier) in 24, and that much higher in 11. Only 10 of the lower ones were converged saddles that lead to the products, and those were at most 0.5 eV lower.", "As a test of the program alone, VASP made r²SCAN+rVV10 single points on the same structures for 1099 steps of smaller fragments without spin. Its barriers differed from our DFT code's by a mean 0.004 eV (0.6% of their mean size), and by at most 0.03."], "outcome": "The top is a saddle that was converged on DFT's forces, with a negative curvature along its mode. DFT relaxations from its two sides gave the structures before and after it. Those could stop at 0.05 eV/Å, so either may be a shelf and no true minimum.", "top_above_the_reactants_eV": {"rev-vdW-DF2": 0.39, "r²SCAN+rVV10": 0.48, "optB88-vdW": 0.43, "RPBE": 0.44, "range": "0.09 eV, 21% of their mean size (0.09 eV without RPBE)"}, "reaction_energy_eV": {"rev-vdW-DF2": -1.84, "r²SCAN+rVV10": -2.03, "optB88-vdW": -1.84, "RPBE": -1.82, "range": "0.21 eV, 11% of their mean size (0.19 eV without RPBE)", "signs": "agree"}, "rates": {"about": "By transition-state theory, at kT/h over the highest in free energy of the top and the two sides, with no tunnelling, diffusion or count of equivalent paths. Where two fragments meet, a constant is per site, and is to be multiplied by both coverages. The adsorbate's atoms vibrate harmonically on a rigid slab, with imaginary modes and those under 50 cm⁻¹ raised to that, which understates the entropy of what is loosely bound.", "°C": [200, 300, 400], "forward": {"rev-vdW-DF2_zero_point_change_to_the_top_eV": -0.03, "rev-vdW-DF2_prefactor_over_the_top_at_300_°C_per_s": "4.5e+12", "log10_rate_constant_per_s": {"rev-vdW-DF2": [8.7, 9.5, 10.0], "r²SCAN+rVV10": [7.8, 8.6, 9.3], "optB88-vdW": [8.3, 9.1, 9.6], "RPBE": [8.2, 9.0, 9.6], "range": [0.9, 0.9, 0.7], "range_without_RPBE": [0.9, 0.9, 0.7]}}, "backward": {"rev-vdW-DF2_zero_point_change_to_the_top_eV": -0.03, "rev-vdW-DF2_prefactor_over_the_top_at_300_°C_per_s": "1.1e+13", "log10_rate_constant_per_s": {"rev-vdW-DF2": [-10.4, -6.3, -3.4], "r²SCAN+rVV10": [-13.4, -8.8, -5.5], "optB88-vdW": [-10.9, -6.7, -3.7], "RPBE": [-10.7, -6.5, -3.6], "range": [3.0, 2.5, 2.1], "range_without_RPBE": [3.0, 2.5, 2.1]}}}, "in_rev-vdW-DF2": {"apart": {"PF*": "P to 2 Si", "F*": "F to 1 Si", "P*": "P to 1 Mo and 2 Si"}, "along_the_path": {"before": {"eV_against_the_top_on_the_structures_mesh": -0.21, "parting_F1–P2_Å": 1.68, "bonded": "P to 1 Mo and 2 Si"}, "top": {"eV_against_the_top_on_the_structures_mesh": 0.0, "parting_F1–P2_Å": 1.78, "bonded": "P to 1 Mo and 2 Si"}, "after": {"eV_against_the_top_on_the_structures_mesh": -2.33, "parting_F1–P2_Å": 3.32, "bonded": "F to 1 Si; P to 1 Mo and 2 Si"}}, "at_the_top": {"bonds_to_the_slab_Å": {"P2–Si(s)": [2.23, 2.39], "P2–Mo(s)": [2.55]}, "own_bonds_Å": {"F1–P2": 1.78}, "bader_charge_e": -0.94, "bader_charges_e": {"F1": -0.76, "P2": -0.18}, "work_function_eV": {"clean": 4.58, "with_it": 4.87}, "d_band_centre_of_the_bonded_atoms_when_clean_eV": -0.28, "largest_move_of_a_slab_atom_Å": 0.57, "wavenumbers_cm-1": "123i 56 189 223 315 414", "structure_Å": "F1 0.00 0.00 2.04; P2 1.10 1.09 1.16; Mo(s) 1.33 0.01 -1.13; Si(s) 0.37 2.54 -0.37; Si(s) 3.20 1.48 0.09"}}, "doubts": ["Some of these results are doubtful; see the notes after them."], "notes_on_the_results": {"doubts": ["P* moves distant atoms of the slab by up to 0.44 Å, so its energy may include a change of the face itself."]}, "run_times": ["a search for a fragment's poses with the learned potential PET-MAD (86 atoms): 214 s on 16 vCPUs (AMD EPYC).", "a search for a step's saddles with the learned potential PET-MAD (86 atoms): 1,498 s on 16 vCPUs (AMD EPYC).", "rev-vdW-DF2 search for a saddle and its ends in our DFT code, with the learned potential PET-MAD choosing the steps, 2 runs (86 atoms): 492 to 586 s each on 16 vCPUs (AMD EPYC).", "rev-vdW-DF2 relaxation of a slab in our DFT code (84 atoms): 23 s on 16 vCPUs (AMD EPYC).", "rev-vdW-DF2 single point on a slab in our DFT code, with a search for lower electronic states, 3 runs (84 to 86 atoms): 16 to 232 s each on 16 vCPUs (AMD EPYC).", "r²SCAN+rVV10 single point on a slab in our DFT code, with a search for lower electronic states, 2 runs (84 to 86 atoms): 92 to 151 s each on 16 vCPUs (AMD EPYC).", "optB88-vdW single point on a slab in our DFT code, with a search for lower electronic states, 2 runs (84 to 86 atoms): 29 to 72 s each on 16 vCPUs (AMD EPYC).", "RPBE single point on a slab in our DFT code, with a search for lower electronic states, 2 runs (84 to 86 atoms): 35 to 41 s each on 16 vCPUs (AMD EPYC).", "searches for saddles and their ends with a learned potential, and not DFT (86 atoms): 20 s on one shared H100.", "rev-vdW-DF2 force constants of an adsorbate by finite differences in our DFT code (86 atoms): 207 s on 16 vCPUs (AMD EPYC)."]}